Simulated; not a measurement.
{"formula": "Ba4CaPo5", "space_group": "R-3m", "property": "orbital make-up of the electronic states", "method": {"name": "r²SCAN+rVV10, with Löwdin's projections of the states", "program": "our DFT code", "known_error": "In our tests on 61 crystals, our DFT code and VASP agreed within 0.05 eV on a centre and 1 point on a share nine times in ten, but another choice of orbitals often changes a share by 10 to 60% of itself, and typically moves a centre by 0.1 eV, or by 0.3 for an early metal's d and 0.7 for a metal's p."}, "notes": ["Our DFT code projects the states on free atoms' orbitals, made orthogonal by Löwdin's method, and our own script averages over energy, so counts and shares are approximate.", "A shell's centre is the mean energy of the middle 80% of its filled states, over all its element's atoms, and its marks are the means around their 10% and 90% points. Its count includes its share of the bonds, so a formally empty shell has one too.", "Energies are from the valence-band top, and states are counted down to −17 eV. A shell may have gaps between its marks, so its centre is a mean and needn't be a level. Weight in a distant band can pull a mark far out, and the centre too.", "The shares of the highest filled and the lowest empty state are means over any states that are degenerate with them. Those within 0.3 eV can differ, since a flatter band nearby can outweigh that state.", "The rest of the states lies in shells that aren't named, such as most elements' outer s, or in no orbital, as between the atoms. Most metals' empty p shells aren't projected on, so their neighbours' counts and shares take in part of that weight.", "The empty d shells of Ba and Ca are projected on for the shares, and not for the counts.", "The d shells of Ba and Ca are wide enough to take in part of the neighbours' states, so their weight in the filled states can be too high.", "These states are calculated without spin–orbit coupling, which would split Ba 5p and Po 6p.", "The remaining notes are on the crystal's structure and ground state.", "Nearly all the compounds of Po from which the hull is built are copies of like elements' compounds, so a missing competing phase is likelier than usual.", "Without spin–orbit coupling, the gap in r²SCAN+rVV10 of a compound of Pb, Bi or Po can be far wider than the real one, as it is in PbTe and Bi₂Te₃.", "With spin–orbit coupling a gap in r²SCAN+rVV10 is usually too narrow, so it needn't be nearer the real one than the gap without."], "values": {"filled_shells": {"Ba 5p": {"electrons_per_atom": 6.0, "centre_eV": -13.0, "lower_mark_eV": -13.3, "upper_mark_eV": -12.4}, "Po 6p": {"electrons_per_atom": 5.4, "centre_eV": -1.21, "lower_mark_eV": -2.1, "upper_mark_eV": -0.6}}, "shares_within_0.3_eV_of_the_valence_band_top_percent": {"Po 6p": 90, "Ba 5d": 7, "Ca 3d": 1, "the rest": 3}, "shares_within_0.3_eV_of_the_conduction_band_bottom_percent": {"Ba 5d": 86, "Ca 3d": 8, "Po 6p": 3, "the rest": 3}, "shares_of_the_highest_filled_state_percent": {"Po 6p": 96, "the rest": 3}, "shares_of_the_lowest_empty_state_percent": {"Ba 5d": 88, "Ca 3d": 9, "the rest": 3}}, "structure": {"cell": {"a": 4.962, "c": 60.881}, "sites": [["Ba", "6c", 0, 0, 0.2012], ["Ba", "6c", 0, 0, 0.3964], ["Ca", "3a", 0, 0, 0], ["Po", "3b", 0, 0, 0.5], ["Po", "6c", 0, 0, 0.0976], ["Po", "6c", 0, 0, 0.305]], "relaxed_in": "r²SCAN+rVV10", "starting_structure": "a guess, made by putting other elements into another crystal's structure, with its cell estimated from like compounds, by learned potentials and a fit to DFT's volumes"}, "ground_state": {"method": "r²SCAN+rVV10", "program": "our DFT code", "energy_above_hull_meV_per_atom": 15, "magnetic_order": "none"}, "notes_on_the_results": {"notes": ["The highest energy at which Ba 5p holds most of the states is −12.85 eV, and the next band begins 0.90 eV above that."]}, "run_times": {"this_property": ["Our DFT code, r²SCAN+rVV10 single point with density of states, 2 runs (10 atoms, 6×6×6 k-mesh, 13×13×13 k-mesh for the density of states): 2.1 min each on 16 vCPUs (Intel Xeon).", "Of these, the runs added for the analysis of the shells (methods run: r²SCAN+rVV10) used 34 vCPU-minutes.", "Of these, the runs added for the analysis of the band edges (methods run: r²SCAN+rVV10) used 34 vCPU-minutes.", "A calculation may also rest on runs that weren't added for it."]}}